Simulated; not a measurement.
{"formula": "Ir2PtZn8", "space_group": "Cmmm", "property": "Mössbauer parameters", "of": {"nucleus": "193Ir"}, "method": {"name": "r²SCAN", "program": "dft", "known_error": "These runs use's own PAW data, which differ from the ground state's."}, "notes": ["Spin–orbit coupling is left out, which can move the gradients at and beside Ir and Pt. In our tests it moved some heavy elements' by next to nothing, and Bi's in Bi₂Se₃ by over half.", "Where the asymmetry is near 1, the signs and Vzz's axis say little.", "The line was fitted to shifts from −2.26 to +0.26 mm/s, so one outside that range may be further off."], "values": {"sites": {"Ir": {"isomer_shift_mm_per_s": 0.28, "quadrupole_splitting_mm_per_s": -1.2, "Vzz_1e21_V_per_m2": -6.88, "asymmetry": 0.92, "Vzz_axis": "along b (towards a neighbouring Ir)"}}}, "structure": {"cell": {"a": 7.775, "b": 10.149, "c": 4.149}, "sites": [["Ir", "4i", 0, 0.1248, 0], ["Pt", "2c", 0.5, 0, 0.5], ["Zn", "4h", 0.1683, 0, 0.5], ["Zn", "4j", 0, 0.2531, 0.5], ["Zn", "8p", 0.1664, 0.3644, 0]], "relaxed_in": "r²SCAN", "starting_structure": "a calculated one from the Alexandria database"}, "ground_state": {"method": "r²SCAN", "program": "dft", "energy_above_hull_meV_per_atom": 81, "magnetic_order": "none"}, "notes_on_the_results": {"notes": ["The parameters are for atoms at rest. Velocities are for the γ ray of 73 keV. The splitting has the sign of eQVzz, for the ground level's tabulated quadrupole moment Q of +751 mb (Stone, IAEA, INDC(NDS)-0833, 2021).", "At Ir, a coarser mesh of k-points changes the quadrupole splitting by 0.07 mm/s.", "By Löwdin's projections in the DFT code, Ir's d orbitals hold 8.57 electrons, and dxy + dx²−y² − (dxz + dyz)/2 − dz² is +0.21, with z along the axis of Vzz. These counts move charge from anions to cations, so they compare only between sites with like neighbours, and to about 0.03 electron. A positive imbalance makes Vzz more positive, but uneven p orbitals, which aren't counted, often outweigh it.", "The isomer shift is against Ir metal, from the density at the nucleus by a straight line that is fitted to the measured shifts of 7 sites. So few sites make the known error itself unsure, and five of them are complex ions, which we calculated in salts of our own choice."]}, "run_times": {"this_property": ["r²SCAN single point with electric field gradients (11 atoms, 1,200 k-points): 87 s on 4 vCPUs (Intel Xeon).", "r²SCAN single point with electric field gradients on a coarser k-mesh as a check (11 atoms, 540 k-points): 36 s on 4 vCPUs (Intel Xeon).", "r²SCAN single point (11 atoms, 540 k-points): 42 s on 4 vCPUs (AMD EPYC).", "Together these used 11 vCPU-minutes."]}}